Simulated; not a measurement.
{"material": "amorphous Fe₇₆Si₁₃B₁₁", "nominal_atomic_percent": {"B": 11.0, "Fe": 76.0, "Si": 13.0}, "how_its_cells_were_made": "The learned potential PET-OMat-S 1.0 cooled 4 melts of about 100 atoms (starting temperature 2300 to 2600 K) at 64 to 73 K/ps, with its pressure corrected to DFT's, to 45% of their starting temperature, and then to 300 K in a few ps. VASP, in r²SCAN at one k-point, with collinear spin from a ferromagnetic start, then relaxed each glass's atoms and volume at 0 K. So fast a quench leaves more disorder than a real glass has, and the composition may really crystallise or unmix.", "cell": "Number 3 of 4. One cell's values scatter about the glass's.", "atoms_in_the_cell": {"B": 10, "Fe": 75, "Si": 13}, "structure": {"method": "A learned potential's quench, relaxed in r²SCAN by VASP.", "cubic_cell_side_angstrom": 10.33, "positions_angstrom": {"B": [[7.31, 9.38, 7.27], [4.73, 2.35, 5.9], [5.14, 3.7, 8.81], [0.7, 3.28, 1.29], [2.18, 9.34, 5.14], [5.93, 7.77, 10.3], [3.6, 3.49, 2.1], [9.84, 0.24, 2.92], [4.34, 9.51, 7.43], [6.89, 4.26, 1.46]], "Fe": [[7.69, 0.96, 2.98], [0.67, 7.77, 6.12], [0.05, 3.42, 4.96], [1.31, 6.16, 7.99], [7.9, 3.63, 3.35], [4.04, 3.58, 4.25], [8.81, 9.9, 8.78], [2.14, 4.81, 1.15], [5.98, 10.07, 8.89], [4.65, 9.17, 0.95], [9.71, 2.31, 2.6], [9.86, 2.21, 10.22], [0.68, 4.28, 9.57], [2.71, 7.7, 1.48], [0.74, 0.23, 9.81], [2.77, 8.24, 7.07], [3.37, 5.53, 3.03], [8.8, 6.59, 2.47], [8.93, 0.24, 0.9], [4.7, 6.54, 1.02], [4.17, 1.94, 7.91], [4.43, 8.1, 9.04], [1.17, 0.9, 4.44], [7.07, 5.33, 7.13], [8.46, 9.06, 2.85], [6.62, 8.06, 1.9], [9.0, 3.31, 8.15], [6.68, 7.43, 4.35], [0.45, 8.89, 1.35], [7.16, 6.09, 0.57], [7.29, 9.63, 5.12], [8.19, 7.48, 6.73], [0.38, 6.01, 4.59], [5.58, 5.87, 9.03], [1.14, 1.03, 1.94], [3.09, 4.03, 8.8], [1.8, 8.36, 9.56], [9.39, 9.58, 6.35], [2.43, 2.44, 0.33], [4.61, 6.23, 5.15], [7.57, 2.4, 1.09], [9.08, 1.24, 4.81], [10.01, 7.86, 8.5], [7.06, 3.93, 9.6], [2.91, 6.25, 9.75], [8.24, 5.51, 4.75], [4.33, 8.98, 5.21], [4.85, 4.2, 0.61], [8.73, 5.81, 8.99], [4.48, 4.21, 6.81], [3.83, 1.1, 4.39], [5.6, 9.97, 3.34], [0.11, 1.56, 6.79], [2.92, 9.58, 3.09], [6.47, 1.83, 4.79], [0.37, 6.52, 0.28], [5.27, 1.91, 10.03], [5.72, 7.98, 6.89], [2.35, 5.17, 5.73], [2.48, 2.66, 5.97], [9.7, 5.51, 6.75], [6.13, 4.23, 5.1], [3.25, 10.32, 8.97], [5.69, 2.8, 2.58], [0.59, 8.91, 3.77], [2.84, 0.39, 6.5], [9.05, 4.37, 0.85], [1.87, 3.15, 3.22], [2.53, 7.43, 4.39], [3.94, 1.38, 1.89], [7.25, 7.81, 8.82], [6.38, 2.77, 7.38], [7.94, 1.07, 6.96], [6.02, 5.51, 2.94], [5.57, 0.41, 6.44]], "Si": [[8.72, 8.05, 0.37], [1.83, 1.88, 8.4], [8.19, 3.3, 5.88], [4.57, 7.71, 3.12], [1.01, 6.72, 2.55], [0.93, 3.88, 7.24], [2.57, 10.04, 0.8], [3.78, 6.26, 7.51], [10.17, 4.59, 2.88], [9.07, 7.76, 4.65], [7.62, 1.55, 9.26], [6.3, 0.42, 1.21], [0.98, 9.75, 7.65]]}}, "density": {"method": "The volume that VASP's r²SCAN gave after the learned potential's quench.", "known_error": "Against 31 measured amorphous metals it was 3% high on average, and its root-mean-square error in a change was 9%.", "g_per_cm3": 7.02}}